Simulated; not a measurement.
{"formula": "Tl3PaF7", "space_group": "Cm", "property": "magnetic ground state among collinear orders", "method": {"name": "r²SCAN", "program": "dft", "known_error": "On compounds of Ce, Yb and the actinides in our tests, it told rightly whether a magnet has a net moment or is an antiferromagnet in 29 of 41, and gave moments to 30 of 43 that have no magnetic order. Its competing phases and elements may have used any of our builds. Put on one zero, their energies agreed within 0.13 meV per atom in nine of ten, but about one magnetic run in fifty ended in another state."}, "notes": ["The moments are spins alone, and a site's is that within a sphere whose radius is about 0.4 of its atom's shortest bond.", "The values with spin–orbit coupling rest on a further run, with no atom moved and the spins started along c. All the others leave it out.", "Few compounds of Pa have been made, so a missing competing phase is likelier than usual.", "A partly filled 5f shell has several states in r²SCAN, and a calculation can end in one that is up to 0.1 eV per atom above the lowest, with another gap and another ranking of the magnetic orders.", "The moments on protactinium are the spins alone, without the orbital moment, which opposes the spin and is usually as large or larger. The real moments on protactinium, and their order, may be quite different, or they may vanish.", "r²SCAN puts the filled 5f levels of protactinium too high and the empty ones too low, so the real gap may be much wider than r²SCAN's, as it was by 1.5 to 2 eV in our tests of three dioxides.", "The ground state's two gaps alone don't show whether spin–orbit coupling has inverted the bands.", "With spin–orbit coupling a gap in r²SCAN is usually too narrow, unless the bands are inverted, so it needn't be nearer the real one than the gap without."], "caution": "Some of these results are doubtful; see the notes after them.", "values": {"magnetic_order": "ferromagnetic", "kind_of_order_is_decided_in_this_method": false, "net_moment_μB_per_formula_unit": 1.0, "magnetisation_T": 0.052, "site_moments_μB": {"Pa": 0.76}, "with_spin_orbit": {"sizes_of_spin_moments_μB": {"Pa": 0.7}, "net_spin_moment_μB_per_formula_unit": 0.94}, "without_it_on_the_same_k_points": {"sizes_of_spin_moments_μB": {"Pa": 0.76}, "net_spin_moment_μB_per_formula_unit": 1.0}, "list_of_orders": [{"order": "parallel spins", "energy_meV_per_magnetic_atom": 0}, {"order": "spins opposed in half of the Pa–Pa pairs at 6.00 Å and none at 7.07 Å", "energy_meV_per_magnetic_atom": 0.1}, {"order": "spins opposed in none of the Pa–Pa pairs at 6.00 Å and all at 7.07 Å", "energy_meV_per_magnetic_atom": 0.1}, {"order": "spins opposed in all of the Pa–Pa pairs at 6.00 Å and none at 7.07 Å", "energy_meV_per_magnetic_atom": 0.1}]}, "structure": {"cell": {"a": 8.48, "b": 8.496, "c": 7.074, "beta": 117.68}, "sites": [["Tl", "2a", 0, 0, 0], ["Tl", "4b", 0.0148, 0.245, 0.479], ["Pa", "2a", 0.4656, 0, 0.9449], ["F", "2a", 0.1516, 0, 0.7649], ["F", "2a", 0.3749, 0, 0.1957], ["F", "2a", 0.6059, 0, 0.7419], ["F", "4b", 0.1543, 0.3252, 0.1626], ["F", "4b", 0.3736, 0.2292, 0.7525]], "relaxed_in": "r²SCAN", "starting_structure": "a calculated one from the Alexandria database"}, "ground_state": {"method": "r²SCAN", "program": "dft", "energy_above_hull_meV_per_atom": 46}, "notes_on_the_results": {"notes": ["By their coarse meshes of k-points, the list's energies can be several meV off.", "The lowest orders that were compared lie within 1 meV per magnetic atom of each other, so in this method the crystal would order only below about 10 K, if at all, unless other pairs of spins couple more strongly.", "The magnetic order is undecided, since the lowest states are too close to rank with confidence. One of them has opposed spins and no net moment, and the values are for another.", "This is the lowest state found from seven collinear starts. The list's distances and energies, per Pa, are from rougher runs with fewer k-points, on the structure relaxed from parallel spins. With the full k-points, and relaxed only where that promised a gain, the best other state lies 0.1 meV per Pa higher. The list leaves out further states, from +0.1 up."]}}